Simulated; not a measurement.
{"formula": "La2Ru3", "space_group": "Cmce", "property": "Bader charges", "method": {"name": "r²SCAN, with Bader's analysis of the density", "program": "our DFT code", "known_error": "In our tests on over 100 crystals, our DFT code's and VASP's mean charges of an element differed by 0.01 e in the median, and by about 0.3 e at most, in perchlorates, where our DFT code's match a calculation with all the electrons."}, "notes": ["Sites are numbered by element in the order of the structure's list, and are given only where an element's atoms differ by 0.05 e or more.", "A Bader charge is not an oxidation state: in a salt it's usually smaller, and in an alloy it also counts how the atoms share the space.", "Our own script averages the atoms' charges, and gives any maximum of the density on a bond between two like atoms of a non-metal or metalloid to those atoms.", "Electrons between the atoms, as in an electride, count as an atom's unless the density has a maximum there."], "structure": {"cell": {"a": 6.045, "b": 9.861, "c": 7.37}, "sites": [["La", "8f", 0, 0.1666, 0.4081], ["Ru", "4a", 0, 0, 0], ["Ru", "8e", 0.25, 0.4347, 0.25]], "relaxed_in": "r²SCAN", "starting_structure": "a calculated one from the Alexandria database"}, "values": {"mean_charges_e": {"La": 1.34, "Ru": -0.89}, "charges_of_unlike_sites_e": {"Ru1": -0.74, "Ru2": -0.97}, "mean_basin_volumes_Å3": {"La": 22.0, "Ru": 22.0}}, "ground_state": {"method": "r²SCAN", "program": "our DFT code", "energy_above_hull_meV_per_atom": 12, "magnetic_order": "none"}, "run_times": {"this_property": ["Our DFT code, r²SCAN single point with Bader charges (10 atoms, 384 k-points): 44 s on 4 vCPUs (AMD EPYC)."]}}